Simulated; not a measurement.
{"formula": "Sc3Fe", "space_group": "Cmcm", "property": "relaxed structure and formation energy", "method": {"name": "r²SCAN", "program": "dft", "known_error": "On magnetic metals in our tests, it missed measured formation enthalpies by 0.08 eV per atom and volumes by 2% on average. Its competing phases and elements may have used one too. Put on one zero, their energies agreed within 0.13 meV per atom in nine of ten, but about one magnetic run in fifty ended in another state."}, "notes": ["A learned potential took the relaxation's first steps, and DFT finished it. No distortion of lower symmetry was looked for, except any that an order of spins or orbitals brings, so the crystal may be unstable against one.", "The hull is built from a list of measured and predicted phases of these elements, in the same method. Most of those were relaxed by a learned potential and then loosely by DFT, which in a few left the potential's cell as it was.", "In our tests the cohesive energies of 22 transition metals missed by 0.4 eV per atom on average, and a compound carries its elements' errors in proportion.", "The states at the Fermi level are averaged over about 0.1 eV.", "A label such as Sc1 counts that element's sites, in the structure's order.", "The formation energy is relative to hcp Sc (ferromagnetic in r²SCAN, unlike the real metal; the moments lower that metal by about 40 meV per Sc atom) and ferromagnetic bcc Fe.", "r²SCAN puts the magnetic metals Cr, Fe and Co too low in energy beside many of their compounds, so one that has been made can seem unstable, most of all where that element is among its competing phases. In our tests, the formation energies of CoSb, Co₂P, Zr₂Co, HfCo₂, FeGe, FeSi and Cr₃Si lay about 0.1 to 0.2 eV per atom above measured ones, but those of Pt's alloys with Cr or Fe (CrPt₃, FePt, FePt₃ and Fe₃Pt) lay about as far below.", "r²SCAN can give a metal moments that are too large, or that the real one lacks, and can choose the wrong order."], "caution": "Some of these results are doubtful; see the notes after them.", "values": {"formation_energy_eV_per_atom": 0.019, "energy_above_hull_meV_per_atom": 80, "cohesive_energy_eV_per_atom": 4.17, "band_gap_eV": 0.0, "states_at_fermi_level_per_eV_per_atom": 0.74, "unenhanced_sommerfeld_coefficient_mJ_per_K2_per_mol_of_atoms": 1.74, "density_g_per_cm3": 3.81, "volume_Å3_per_atom": 20.8, "magnetic_order": "antiferromagnetic", "kind_of_order_is_decided_in_this_method": true, "net_moment_μB_per_formula_unit": 0.0, "dimensions_of_bonding": 3, "is_polar": false, "nearest_neighbours_Å": {"Sc–Fe": 2.63}, "neighbours": {"Sc1": "2 Fe at 2.63 Å (83° apart) and 10 Sc (4 at 3.27, 4 at 3.34 and 2 at 3.49 Å)", "Sc2": "3 Fe (2 at 2.70 and 1 at 2.86 Å) and 10 Sc at 3.17 to 3.49 Å", "Fe": "8 Sc (2 at 2.63, 4 at 2.70 and 2 at 2.86 Å)"}, "shortest_distances_of_other_pairs_Å": {"Fe–Fe": 3.49}, "lowest_mixture_of_other_formulas": [{"formula": "Sc", "share_of_atoms": 0.625}, {"formula": "ScFe2", "space_group": "Fd-3m", "share_of_atoms": 0.375, "formation_energy_eV_per_atom": -0.164, "structure_is_from": "the Materials Project"}], "energy_above_that_mixture_meV_per_atom": 80}, "structure": {"cell": {"a": 3.487, "b": 11.304, "c": 8.444}, "sites": [["Sc", "4c", 0, 0.0673, 0.25], ["Sc", "8f", 0, 0.3581, 0.0613], ["Fe", "4c", 0, 0.7416, 0.25]], "relaxed_in": "r²SCAN", "before_relaxation": {"source": "a calculated one from the Alexandria database", "space_group": "Cmcm", "cell": {"a": 3.53, "b": 10.877, "c": 8.378}, "sites": [["Sc", "4c", 0, 0.0742, 0.25], ["Sc", "8f", 0, 0.3578, 0.0657], ["Fe", "4c", 0, 0.741, 0.25]]}}, "notes_on_the_results": {"notes": ["Another structure of this formula, one built by analogy in space group Pnma, lies 15 meV per atom above the crystal.", "Against the structure on which the magnetic orders were first compared, the lowest one's relaxation strains the crystal by up to 3.0%."]}, "run_times": {"relaxation_and_ground_state": ["The learned potential PET-OMat, first guess at the structure, which DFT may not use (8 atoms): 8 s on 4 vCPUs (Intel Xeon).", "r²SCAN single point, 3 runs (8 atoms, spin-polarised): from 27 s (81 k-points) to 4.3 min (288 k-points, light settings) on 4 vCPUs (AMD EPYC), summing to 5.5 min.", "r²SCAN relaxation, 3 runs (spin-polarised): from 24 s (8 atoms, 288 k-points, 7 steps) to 36 s (16 atoms, 144 k-points, 5 steps) on 16 vCPUs (AMD EPYC), summing to 94 s.", "r²SCAN single point, 6 runs (8 atoms, light settings): from 12 s (288 k-points) to 56 s (288 k-points, spin-polarised) on 4 vCPUs (AMD EPYC), summing to 3.1 min.", "r²SCAN single point, 14 runs (spin-polarised): from 12 s (16 atoms, 144 k-points, light settings) to 68 s (32 atoms, 72 k-points, light settings) on 16 vCPUs (AMD EPYC), summing to 7.2 min.", "r²SCAN single point with band energies (8 atoms, 576 k-points, bands at 238 k-points, spin-polarised): 46 s on 16 vCPUs (AMD EPYC).", "Together these used 3.1 vCPU-hours."]}}